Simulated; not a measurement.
{"formula": "Sn3VBr8", "space_group": "R-3m", "property": "one free layer's structure and bands, and the energy to peel it off the crystal", "method": {"name": "r²SCAN+U+rVV10 (U = 1 eV on V), with HSE06 for the gap that is marked so", "program": "dft", "known_error": "Layers with moments or a Hubbard U are all but untested against measurement, and in our tests of r²SCAN+rVV10 on others its exfoliation energies lay within the wide scatter of measurements for three crystals and 35% under the one measurement for a fourth, the gaps of 11 monolayers were on average a fifth narrower than tunnelling spectra give on a substrate (which itself narrows them), and the ionisation energies of three dichalcogenides were within 0.15 eV of the usual values on a substrate, so that with the narrow gaps their affinities came out 0.4 to 0.6 eV too large, while wide-gap BN's ionisation energy was 1.5 eV too small. Those tests were all without HSE06."}, "notes": ["The gap is called direct or indirect in the zone of the layer's magnetic cell.", "The layer's gap and levels depend on the Hubbard U, and on the program: in our tests on three such layers, two programs' gaps differed by 0.03 to 0.5 eV.", "The layer's other figures leave out spin–orbit coupling.", "The free layer keeps the order of spins that it has within the crystal, and no other was tried.", "The shortest contact between the crystal's layers is Br–Br.", "The layer was relaxed with about 14 Å of vacuum between its images, keeping its symmetry, and wasn't tested for distortions or unstable vibrations. Its cell is converged to about 0.3% by its stress, with any steps made between relaxations in fixed cells.", "The space group and the ground state are the bulk crystal's, as are the sizes of the errors in the later notes, though their warnings about the method hold for the layer too.", "The remaining notes are on the crystal's structure and ground state.", "In our tests on five chlorides and bromides, the gap in r²SCAN with a U was up to 1.5 eV too narrow.", "r²SCAN+U+rVV10 can choose the wrong magnetic order, or give one to a crystal that really has none."], "caution": "Some of these results are doubtful; see the notes after them.", "structure": {"free_layer": {"layer_group_in_its_standard_setting": "p-3m1", "cell": {"a": 8.37, "b": 14.499, "gamma": 90.0}, "columns": ["element", "x", "y", "height_Å", "moment_within_its_sphere_μB"], "atoms": [["Sn", 0.0, 0.5, 0.0, 0.01], ["Sn", 0.25, 0.25, 0.0, 0.0], ["Sn", 0.25, 0.75, 0.0, 0.0], ["Sn", 0.5, 0.0, 0.0, -0.01], ["Sn", 0.75, 0.25, 0.0, 0.0], ["Sn", 0.75, 0.75, 0.0, 0.0], ["V", 0.0, 0.0, 0.0, -2.61], ["V", 0.5, 0.5, 0.0, 2.61], ["Br", 0.0, 0.6667, -1.739, 0.0], ["Br", 0.5, 0.1667, -1.739, 0.0], ["Br", 0.0, 0.1502, -1.571, 0.01], ["Br", 0.2252, 0.9249, -1.571, 0.0], ["Br", 0.2748, 0.4249, -1.571, 0.0], ["Br", 0.5, 0.6502, -1.571, -0.01], ["Br", 0.7252, 0.4249, -1.571, 0.0], ["Br", 0.7748, 0.9249, -1.571, 0.0], ["Br", 0.0, 0.8498, 1.571, 0.01], ["Br", 0.2252, 0.0751, 1.571, 0.0], ["Br", 0.2748, 0.5751, 1.571, 0.0], ["Br", 0.5, 0.3498, 1.571, -0.01], ["Br", 0.7252, 0.5751, 1.571, 0.0], ["Br", 0.7748, 0.0751, 1.571, 0.0], ["Br", 0.0, 0.3333, 1.739, 0.0], ["Br", 0.5, 0.8333, 1.739, 0.0]], "relaxed_in": "r²SCAN+U+rVV10 (U = 1 eV on V)"}, "bulk_crystal": {"cell": {"a": 8.4, "c": 18.975}, "sites": [["Sn", "9d", 0.5, 0, 0.5], ["V", "3b", 0, 0, 0.5], ["Br", "6c", 0, 0, 0.2562], ["Br", "18h", 0.1505, 0.8495, 0.5825]], "relaxed_in": "r²SCAN+U+rVV10 (U = 1 eV on V)", "starting_structure": "a calculated one from the Alexandria database"}}, "values": {"exfoliation_energy_meV_per_Å2": 10.9, "exfoliation_energy_meV_per_atom": 56, "exfoliation_energy_from_a_better_stacking_meV_per_Å2": 11.5, "layer_band_gap_eV": 2.14, "layer_gap_is_direct": true, "layer_valence_top_at": "Γ", "layer_conduction_bottom_at": "Γ", "layer_band_gap_hse06_eV": 2.72, "layer_band_gap_with_spin_orbit_eV": 2.09, "layer_ionisation_energy_eV": 5.93, "layer_electron_affinity_eV": 3.79, "layer_magnetic_order": "antiferromagnetic", "layer_thickness_between_outermost_nuclei_Å": 3.48, "layer_strain_when_freed_percent": {"least": -0.4, "greatest": -0.3}, "layer_spacing_in_the_crystal_Å": 6.33, "shortest_contact_between_layers_Å": 3.76}, "ground_state": {"method": "r²SCAN+U+rVV10", "program": "dft", "energy_above_hull_meV_per_atom": 57, "magnetic_order": "antiferromagnetic"}, "notes_on_the_results": {"notes": ["By an estimate from runs of rigid layers, the crystal would gain 0.6 meV/Å² by sliding its layers to another stacking.", "Where the edges lie is less sure than the gap, since other valleys may come close.", "In HSE06, by the DFT code, at the same positions and without spin–orbit coupling, the layer's gap is 2.72 eV. The crystal's gap in HSE06 is 2.62 eV.", "In the DFT code's r²SCAN+U+rVV10, the layer's gap is 2.09 eV with spin–orbit coupling and 2.14 eV without. The run with the coupling was started with the spins along the layer's normal.", "The cell given is the layer's magnetic one, with 2 times the area of its chemical cell.", "The remaining notes are on the crystal's structure and ground state.", "The spins lie 8.0 Å or more apart and hardly couple, so they would be paramagnetic at all but the lowest temperatures."]}, "run_times": {"this_property": ["r²SCAN+U+rVV10 single point, 12 runs (24 atoms, spin-polarised): from 8 s to 32 s (both of those: 30 k-points) on 16 vCPUs, summing to 4.2 min.", "r²SCAN+U+rVV10 relaxation in a fixed cell, 4 runs (24 atoms, 6 k-points, spin-polarised, cell with vacuum): from 38 s (4 steps) to 57 s (5 steps) on 16 vCPUs (Intel Xeon), summing to 3.0 min.", "r²SCAN+U+rVV10 single point with band energies, 5 runs (24 atoms, spin-polarised, cell with vacuum): from 40 s (4 k-points, bands at 10 k-points) to 2.1 min (6 k-points, bands at 26 k-points) on 16 vCPUs (Intel Xeon), summing to 6.0 min.", "HSE06 single point with band energies, 2 runs (24 atoms, spin-polarised): 77 s (12 k-points, bands at 2 k-points) and 2.1 min (2 k-points, bands at 3 k-points, cell with vacuum) on 32 vCPUs (Intel Xeon).", "r²SCAN+U+rVV10+SOC single point with band energies (24 atoms, 4 k-points, bands at 10 k-points, cell with vacuum): 2.1 min on 16 vCPUs (Intel Xeon).", "Together these used 5.9 vCPU-hours."]}}